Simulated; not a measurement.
{"formula": "BaVO3(IO3)", "space_group": "P1", "property": "spin–orbit splittings at the band edges", "method": {"name": "r²SCAN with spin–orbit coupling", "program": "dft", "known_error": "In our tests on 11 semiconductors with no atom heavier than tellurium, r²SCAN's split-off energies were typically 5% under the measured ones (in Carrier and Wei, arXiv:cond-mat/0403409), while its gaps are usually too narrow, and its spin splittings have had only one test against measurement (Sakano et al., arXiv:1205.3005)."}, "notes": ["The bands, and so the gap, were made self-consistent with spin–orbit coupling, with no atom moved.", "Coordinates of k are in the reciprocal axes of the conventional cell.", "The remaining notes are on the crystal's structure and ground state.", "In our tests on thirteen oxides of pentavalent V, the gap in r²SCAN was from 13% narrower than the measured one to 30% wider, and more often wider."], "structure": {"cell": {"a": 5.146, "b": 5.282, "c": 5.587, "alpha": 95.56, "beta": 90.92, "gamma": 108.17}, "sites": [["Ba", "1a", 0, 0, 0], ["V", "1a", 0.3212, 0.7378, 0.4303], ["I", "1a", 0.6686, 0.3813, 0.5684], ["O", "1a", 0.2779, 0.4116, 0.3224], ["O", "1a", 0.4253, 0.0893, 0.6902], ["O", "1a", 0.4903, 0.9201, 0.2235], ["O", "1a", 0.5462, 0.6598, 0.6959], ["O", "1a", 0.9248, 0.4423, 0.8134], ["O", "1a", 0.9971, 0.7578, 0.4168]], "relaxed_in": "r²SCAN", "starting_structure": "a calculated one from the Alexandria database"}, "values": {"r²SCAN_gap_without_the_coupling_eV": 2.99, "r²SCAN_gap_with_the_coupling_eV": 2.97, "valence_top_at": "near k = (0, 0.42, 0.42)", "conduction_bottom_at": "near k = (−0.13, 0.06, 0.27)", "valence_spin_splitting_meV": 4, "valence_spin_splitting_coefficient_α_eV_Å": "under 0.05", "conduction_spin_splitting_meV": 64}, "ground_state": {"method": "r²SCAN", "program": "dft", "energy_above_hull_meV_per_atom": 63, "magnetic_order": "none"}, "notes_on_the_results": {"notes": ["Without the coupling, neither edge is a threefold level that lies clear of the other bands, so no split-off energy is given.", "Spins at the valence edge: the band's two branches lie 4.4 meV apart. The edge lies 0.148 Å⁻¹ from the zone-boundary point k = (0, 0.5, −0.5), where time reversal makes them meet, and under 1 meV higher than the band there. Near that point they have no splitting that is linear in k, or one with a coefficient under 0.05 eV Å. The fit gives about 0.028, which is too small to be resolved here.", "Spins at the conduction edge: the band's two branches lie 64 meV apart, with their spins roughly along [1 1 3]. The edge is a valley away from the k-points at which time reversal makes them meet, so it has no linear coefficient. Of such points the band comes nearest to the edge at the zone-boundary point k = (0, 0, 0.5), 13 meV higher, near which its branches part by 2αk, with α of 0.21 eV Å roughly along [1 −1 0] and next to nothing across it."]}, "run_times": {"this_property": ["r²SCAN+SOC single point with band energies (9 atoms, 64 k-points, with a search for the band edges over many further k-points): 21 s on 16 vCPUs (Intel Xeon)."]}}